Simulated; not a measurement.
{"formula": "MnAlGe", "space_group": "P4/nmm", "property": "Raman spectrum", "method": {"name": "harmonic modes at Γ, from force constants by displacements in r²SCAN", "program": "The DFT code, with our own scripts for the modes and their symmetries", "known_error": "In our tests on 8 metals, half of 23 measured Raman lines were met within 2.1%, but three were 13 to 15% off."}, "notes": ["Only a few kinds of bond are examined in naming a mode's motion, so it may also stretch others.", "The lines' areas aren't calculated.", "Scattering by magnons is left out.", "The k-points can move a metal's low modes far: in our tests a denser mesh raised one by half in one metal, and made a large imaginary one real in another.", "The remaining notes are on the crystal's structure and ground state.", "r²SCAN can give a metal moments that are too large, or that the real one lacks, and can choose the wrong order."], "caution": "Some of these results are doubtful; see the notes after them.", "values": {"lines_allowed_by_symmetry": 6, "strongest_line_cm-1": null, "strongest_line_percent_of_area": null, "strongest_line_efficiency_1e-9_per_cm_per_sr": null, "total_efficiency_1e-9_per_cm_per_sr": null, "lines": [{"frequency_cm-1": 123, "symmetry": "Eg", "kinetic_energy_and_motion": "Ge 77%, Al 22%"}, {"frequency_cm-1": 178, "symmetry": "A1g", "kinetic_energy_and_motion": "Ge 81%, Al 19%"}, {"frequency_cm-1": 225, "symmetry": "Eg", "kinetic_energy_and_motion": "Al 46%, Mn 45%; stretches Al–Ge"}, {"frequency_cm-1": 249, "symmetry": "B1g", "kinetic_energy_and_motion": "Mn 100%; stretches Mn–Ge"}, {"frequency_cm-1": 307, "symmetry": "Eg", "kinetic_energy_and_motion": "Mn 54%, Al 32%; stretches Al–Ge and Mn–Ge"}, {"frequency_cm-1": 346, "symmetry": "A1g", "kinetic_energy_and_motion": "Al 81%, Ge 19%; stretches Al–Ge"}], "optical_modes_by_where_symmetry_allows_them": {"Raman": "2A1g + B1g + 3Eg", "infrared": "2A2u + 2Eu"}}, "structure": {"origin_choice": 2, "cell": {"a": 3.859, "c": 5.981}, "sites": [["Mn", "2a", 0.75, 0.25, 0], ["Al", "2c", 0.25, 0.25, 0.2997], ["Ge", "2c", 0.25, 0.25, 0.7182]], "relaxed_in": "r²SCAN", "starting_structure": "a measured one from the Crystallography Open Database"}, "ground_state": {"method": "r²SCAN", "program": "dft", "energy_above_hull_meV_per_atom": 20, "magnetic_order": "ferromagnetic"}, "notes_on_the_results": {"notes": ["In r²SCAN the crystal has no gap, so any laser would be in resonance.", "A separate calculation of its harmonic spectrum, by frozen waves, found no imaginary mode at its own wavevectors."]}, "run_times": {"this_property": ["r²SCAN finite-difference Γ-point phonons with their ground state (6 atoms, 972 k-points, spin-polarised): 2.6 min on 16 vCPUs (AMD EPYC)."]}}